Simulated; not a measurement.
{"formula": "Ca2Ni2Sn", "space_group": "Cmmm", "property": "magnetic ground state among collinear orders", "method": {"name": "r²SCAN", "program": "dft", "known_error": "On metals of V to Ni other than oxides and halides in our tests, it told rightly whether a magnet has a net moment or is an antiferromagnet in 82 of 96, made strong magnets' net moments 14% too large on average, and gave moments to 13 of 22 that have no magnetic order. Its competing phases and elements may have used any of our builds. Put on one zero, their energies agreed within 0.13 meV per atom in nine of ten, but about one magnetic run in fifty ended in another state."}, "notes": ["The moments are spins alone, and a site's is that within a sphere whose radius is about 0.4 of its atom's shortest bond.", "The values with spin–orbit coupling rest on a further run, with no atom moved and the spins started along c. All the others leave it out.", "Plain r²SCAN's moments in the antiferromagnetic metals that we tested were about right where the measured ones are large, but 1 to 2 μB too high where those are about 2 μB or less. Plain r²SCAN also gives moments, small or large, to many metals that have no magnetic order."], "caution": "Some of these results are doubtful; see the notes after them.", "values": {"magnetic_order": "antiferromagnetic", "kind_of_order_is_decided_in_this_method": true, "net_moment_μB_per_formula_unit": 0.0, "site_moments_μB": {"Ni": [0.37, -0.37]}, "with_spin_orbit": {"sizes_of_spin_moments_μB": {"Ni": 0.36}}, "without_it_on_the_same_k_points": {"sizes_of_spin_moments_μB": {"Ni": 0.36}}, "list_of_orders": [{"order": "the ground state's order (spins opposed in none of the Ni–Ni pairs at 4.09 Å and all at 5.29 Å)", "energy_meV_per_magnetic_atom": -3.4}, {"order": "spins opposed in all of the Ni–Ni pairs at 4.09 Å and all at 5.29 Å", "energy_meV_per_magnetic_atom": -3.0}, {"order": "parallel spins (0.2 μB on Ni)", "energy_meV_per_magnetic_atom": -1.2}, {"order": "no moments", "energy_meV_per_magnetic_atom": 0}]}, "structure": {"cell": {"a": 3.8, "b": 13.383, "c": 4.163}, "sites": [["Ca", "4i", 0, 0.1355, 0], ["Ni", "4j", 0, 0.3005, 0.5], ["Sn", "2c", 0.5, 0, 0.5]], "relaxed_in": "r²SCAN", "starting_structure": "a calculated one from the Alexandria database"}, "ground_state": {"method": "r²SCAN", "program": "dft", "energy_above_hull_meV_per_atom": 171}, "notes_on_the_results": {"notes": ["By their coarse meshes of k-points, the list's energies can be several meV off.", "Another structure of this formula, one from Alexandria in space group C2/c, lies 77 meV per atom below the crystal.", "Spins are parallel out to 4.77 Å, and opposed in all of the Ni–Ni pairs at 5.34 Å and in none at 5.64 Å. The spins form (010) layers 1.4 to 5.3 Å apart, two up and two down. Only some starts reach its moments, and DFT often gives such a metal moments that the real one lacks, so this one's may not be real.", "This is the lowest state found from 15 collinear starts. The list's distances and energies, per Ni, are from rougher runs with fewer k-points, on the structure relaxed from parallel spins. With the two compared states relaxed and with the full k-points, this state lies 5.3 meV per Ni below the state without moments."]}}